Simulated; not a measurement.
{"formula": "CoCuGe", "space_group": "P4/nmm", "property": "optical response and colour of a metal", "method": {"name": "r²SCAN", "program": "dft", "known_error": "In our tests on 21 metals, its reflectance near 633 nm missed the measured one by 4 percentage points in the median, but by 19 to 28 in copper, TiN and AuAl₂, and in an earlier test by 38 in VN."}, "notes": ["The spectrum is that of independent particles, without local fields or spin–orbit coupling. The free electrons' damping isn't calculated, but taken as 0.1 eV. The transitions between bands are smeared by 0.1 eV, and their lifetimes, which would smooth peaks and dips, are left out.", "A reflectance is a flat surface's at normal incidence, and the colour is that of its mirror reflection in daylight. They and ε are means over polarisations. The film is free-standing and has that mean ε, and the sunlight is AM1.5G. The sphere is far smaller than the wavelength, and a value for a range is a mean over photon energy.", "r²SCAN puts the filled d bands of Cu too high, so any transitions from them begin too low, in a true metal by some tenths of an eV.", "The lowest plasmon is taken as the first energy at which ε₁ rises through zero with an ε₂ under 2, or under 5 if that zero is sharp. The strongest peak of energy loss can lie far higher. Over 8 eV ε₁ often grazes zero, so the plasmon can be many eV wide, and another zero could have counted. Its energy hasn't been tested against measurement.", "The remaining notes are on the crystal's structure and ground state.", "r²SCAN puts the magnetic metals Cr, Fe and Co too low in energy beside many of their compounds, so one that has been made can seem unstable, most of all where that element is among its competing phases."], "values": {"unscreened_plasma_energy_of_free_electrons_eV": 3.3, "least_unscreened_plasma_energy_over_polarisations_eV": 2.43, "polarisation_of_plasmon_and_onset": "across c", "lowest_plasmon_eV": 17.48, "interband_onset_eV": null, "reflectance_percent": {"450 nm": 52, "550 nm": 54, "633 nm": 59, "650 nm": 60}, "permittivity_at_633_nm": {"ε1": -3.7, "ε2": 23}, "interband_ε2": {"0.5 eV": 18, "0.75 eV": 27, "1 eV": 72, "1.25 eV": 45, "1.5 eV": 30, "2 eV": 22, "3 eV": 11, "5 eV": 7.8}, "plasmonic_quality_−ε1/ε2_at_633_nm": 0.16, "colour_CIELAB": {"L*": 79, "a*": 1, "b*": 3, "C*": 4}, "sunlight_absorbed_by_an_opaque_piece_percent": 41, "daylight_through_a_10_nm_film_percent": 22, "width_of_hyperbolic_range_eV": 0.0, "absorption_of_a_small_sphere_in_water_um2_per_um3": {"400 to 700 nm": 16, "700 to 1350 nm": 3.8}, "mean_interband_ε2_from_800_to_2500_nm": 40}, "structure": {"origin_choice": 2, "cell": {"a": 3.667, "c": 5.731}, "sites": [["Co", "2a", 0.75, 0.25, 0], ["Cu", "2c", 0.25, 0.25, 0.3236], ["Ge", "2c", 0.25, 0.25, 0.7451]], "relaxed_in": "r²SCAN", "starting_structure": "a calculated one from the Alexandria database"}, "ground_state": {"method": "r²SCAN", "program": "dft", "energy_above_hull_meV_per_atom": 109, "magnetic_order": "none"}, "notes_on_the_results": {"notes": ["The free electrons' plasma energy is 3.30 eV (3.7 across c and 2.4 along c). The plasmon is given for light polarised across c, where the crystal conducts best. That polarisation's ε₁ first rises through zero at 0.47 eV, but with an ε₂ of 33 that is too damped to count as a plasmon. The lowest zero that is sharp, or has little loss, is the plasmon at 17.48 eV.", "Up to 8 eV, the mean ε₂ of the transitions between bands has a local peak of 70 at 1.0 eV. For light polarised across c, the ε₂ of the transitions between bands is already over 1 at 0.3 eV, the lowest energy that is looked at, so no onset is given. A clear window, in which it stays under 1 just above the plasmon, is looked for only where the plasmon lies under 5 eV.", "At 633 nm, depending on the polarisation, it reflects 60% across c and 57% along c, a contrast of 3 points.", "The absorption of a small sphere of it in water has no strong, clear peak between 0.5 and 5 eV, but rises to 61 μm² per μm³ by 5 eV. The sphere's plasmon needs ε₁ near −3.5 and a small ε₂.", "From 2.74 eV to 4.04 eV, ε₁ is negative for one polarisation and positive for another, and that is the widest of several such stretches. But to count as hyperbolic it has to be larger in size than ε₂ in both, and no such range is 0.05 eV wide. Within that stretch it comes nearest at 2.99 eV, where ε is −2.3 + 12i across c and 2.1 + 11i along c."]}, "run_times": {"this_property": ["r²SCAN single point with independent-particle optics (6 atoms, 720 k-points, 180-point k-mesh for the optics, 87 bands, k·p interpolation between the k-points): 88 s on 4 vCPUs (Intel Xeon)."]}}